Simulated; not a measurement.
{"material": "amorphous Ta₆₄Al₁₉Hf₁₇ oxide", "family": "amorphous high-κ oxides", "design": {"base": "Ta", "second": "Al", "second_percent": 19, "third": "Hf", "third_percent": 17, "fourth": null, "fourth_percent": 0, "nitrogen": 0}, "nominal_atomic_percent": {"Al": 5.89, "Hf": 5.27, "O": 68.99, "Ta": 19.84}, "method": "One cell of this glass, which learned potentials quenched from the melt and DFT then relaxed. One cell's values scatter about the glass's. Springs kept the hot anions from pairing. So fast a quench leaves more disorder than a real glass has, and the composition may really crystallise or unmix. VASP then calculated the cells in r²SCAN+rVV10 at one k-point, without spin. A cell counts as relaxed if no force is over 0.15 eV/Å. A learned potential proposes how the ions follow a strain or a field, and directions in which it slides are pinned. That can leave one cell's modulus a fifth too high. The moduli are Voigt's averages, an upper bound. Neighbours are counted within 1.32 times the cation's usual distance to its three nearest anions, and their means are over the cations. The mean bond length averages each kind of bond's median. The formation energy is from the elements' crystals and molecules, whose runs had their own cutoff and k-meshes, with no correction. The electrons' responses are plain r²SCAN's. The spectrum is of independent electrons on a finer mesh, with the empty bands raised by HSE06's shift. Tauc's line is fitted where α is 30,000 to 200,000 per cm, and no gap is given where it ends well below the cells' lowest transitions. The index is at 633 nm, from ε∞ in a finite field, with that spectrum's dispersion.", "check_against_measurements": {"summary": "Against measurements on dense films and bulk glasses of oxides and oxynitrides, this method's mean error, and its root-mean-square error in a change, were: density 1% low and 5% (45 cases); Young's modulus 18% low and 21% (29 cases); index 1% high and 3% (34 cases); dielectric constant κ 3% low and 37% (76 cases); Tauc gap 13% low and 23% (31 cases, and 1 with no value). Over amorphous materials of all sorts, they were 1% high and 2% for 50 bond lengths, and 1% high and 13% for 53 coordination numbers. No formation energy or thermal conductivity was compared.", "properties": {"density": {"bar": "met", "least_change_taken_as_resolved": "12%"}, "Young's modulus": {"bar": "missed, with an error in a change of 21% (23% among films), against a bar of 11% and 64% for predicting no change", "least_change_taken_as_resolved": "26%"}, "refractive index": {"bar": "missed, with an error in a change of 4.1% among films, against a bar of 3.5% and 19% for predicting no change", "least_change_taken_as_resolved": "7%"}, "dielectric constant κ": {"bar": "missed, with an error in a change of 37% (45% among films), against a bar of 15% and 90% for predicting no change", "least_change_taken_as_resolved": "57%"}, "Tauc gap": {"bar": "missed, with an error in a change of 23%, against a bar of 9% and 39% for predicting no change", "least_change_taken_as_resolved": "26%"}, "mean bond length": {"bar": "missed, with an error in a change of 2.7% among films, against a bar of 2% and 22% for predicting no change", "least_change_taken_as_resolved": "4%"}, "mean coordination number": {"bar": "missed, with an error in a change of 13% (15% among films), against a bar of 10% and 69% for predicting no change", "least_change_taken_as_resolved": "17%"}}}, "atoms_in_the_cell": {"Al": 6, "Hf": 6, "O": 71, "Ta": 20}, "density_g_per_cm3": 7.806, "youngs_modulus_gpa": 105.115, "mean_coordination": 5.781, "mean_bond_length_angstrom": 1.995, "formation_energy_ev_per_atom": -3.189, "bulk_modulus_gpa": 63.358, "shear_modulus_gpa": 42.957, "failures": [], "structure_from_the_learned_potential": {"cubic_cell_side_angstrom": 10.898, "positions_angstrom": {"Al": [[9.272, 4.298, 7.901], [2.531, 0.292, 8.459], [8.162, 9.919, 6.146], [9.917, 6.78, 1.87], [7.848, 8.065, 3.779], [3.586, 9.765, 5.553]], "Hf": [[6.042, 5.031, 8.76], [0.861, 2.612, 6.234], [7.735, 4.392, 1.963], [2.121, 8.279, 2.657], [10.02, 0.672, 8.21], [0.515, 8.539, 9.883]], "O": [[1.839, 8.378, 0.6], [1.169, 1.425, 8.57], [6.054, 1.84, 6.73], [0.153, 0.618, 6.339], [9.794, 1.756, 10.055], [4.014, 1.136, 8.718], [10.178, 3.17, 4.8], [10.371, 9.927, 0.061], [3.266, 10.188, 1.89], [1.47, 3.977, 7.865], [10.165, 2.736, 7.674], [0.62, 7.79, 6.55], [4.162, 5.416, 9.31], [4.213, 2.485, 0.438], [7.928, 8.585, 9.847], [2.934, 6.725, 3.787], [7.494, 9.714, 4.501], [8.251, 0.085, 1.407], [1.267, 1.616, 4.299], [10.236, 7.294, 0.153], [7.249, 1.743, 4.542], [5.998, 3.094, 9.007], [5.737, 10.558, 2.797], [8.154, 3.915, 6.425], [9.433, 0.442, 3.56], [0.468, 9.297, 2.854], [5.111, 5.726, 4.483], [5.599, 4.682, 6.745], [8.082, 5.387, 8.633], [7.92, 8.457, 7.163], [3.172, 4.867, 2.089], [2.579, 10.13, 7.011], [7.651, 3.513, 0.112], [7.478, 4.255, 4.08], [9.052, 8.306, 2.487], [9.88, 7.375, 8.643], [8.439, 5.976, 0.898], [9.3, 5.404, 2.966], [7.183, 0.935, 9.889], [0.938, 3.622, 2.449], [3.042, 6.009, 6.836], [4.83, 10.784, 0.065], [9.046, 2.681, 2.085], [4.752, 8.44, 9.81], [6.58, 6.607, 10.015], [4.546, 8.327, 5.663], [2.202, 3.89, 4.846], [2.727, 1.935, 6.421], [8.394, 0.34, 7.228], [3.24, 1.944, 2.573], [9.916, 5.536, 6.739], [5.988, 10.155, 8.096], [5.785, 6.99, 7.612], [1.72, 7.074, 9.106], [4.08, 0.334, 4.787], [1.331, 2.263, 0.193], [0.262, 0.839, 1.815], [6.458, 1.801, 1.874], [5.841, 5.059, 1.775], [0.201, 5.572, 4.627], [2.349, 9.969, 9.746], [9.797, 9.261, 5.699], [4.856, 3.074, 4.544], [2.067, 9.29, 4.723], [1.989, 4.409, 10.309], [6.388, 7.431, 3.051], [0.778, 6.66, 2.379], [4.028, 7.728, 1.585], [8.558, 6.906, 5.054], [0.12, 9.78, 8.181], [10.191, 4.442, 9.529]], "Ta": [[4.682, 0.825, 1.662], [0.797, 9.654, 6.154], [8.221, 1.774, 0.271], [6.353, 8.464, 8.781], [10.687, 2.076, 3.102], [9.64, 7.476, 6.756], [7.4, 0.51, 3.216], [0.607, 3.107, 9.533], [1.674, 5.213, 3.546], [2.69, 3.288, 1.063], [3.293, 2.018, 4.624], [6.465, 3.292, 5.559], [4.902, 6.371, 2.66], [9.24, 4.925, 4.876], [10.062, 10.133, 1.882], [3.571, 9.237, 0.167], [5.813, 1.278, 8.503], [8.54, 6.731, 10.044], [4.662, 6.511, 6.106], [2.465, 5.492, 8.649]]}}, "structure_relaxed_by_dft": {"cubic_cell_side_angstrom": 10.84, "positions_angstrom": {"Al": [[9.162, 4.275, 7.835], [2.562, 0.388, 8.393], [8.055, 9.855, 6.186], [9.894, 6.748, 1.855], [7.815, 8.018, 3.751], [3.599, 9.72, 5.575]], "Hf": [[6.012, 4.941, 8.71], [0.836, 2.592, 6.255], [7.703, 4.374, 1.937], [2.125, 8.283, 2.699], [9.939, 0.646, 8.255], [0.534, 8.523, 9.817]], "O": [[1.774, 8.436, 0.644], [1.136, 1.455, 8.526], [5.932, 1.767, 6.531], [0.076, 0.638, 6.343], [9.719, 1.805, 10.041], [4.109, 1.139, 8.638], [10.126, 3.13, 4.778], [10.291, 9.969, 10.793], [3.23, 10.164, 1.912], [1.409, 3.975, 7.872], [10.059, 2.725, 7.684], [0.625, 7.76, 6.45], [4.132, 5.213, 9.307], [4.193, 2.498, 0.449], [7.898, 8.503, 9.803], [2.966, 6.703, 3.848], [7.449, 9.648, 4.51], [8.228, 0.057, 1.423], [1.266, 1.576, 4.317], [10.22, 7.287, 0.155], [7.265, 1.742, 4.497], [6.243, 2.996, 8.771], [5.682, 10.511, 2.807], [8.084, 3.895, 6.354], [9.43, 0.43, 3.528], [0.435, 9.245, 2.899], [5.154, 5.66, 4.442], [5.497, 4.604, 6.699], [8.004, 5.441, 8.458], [7.867, 8.357, 7.155], [3.174, 4.89, 2.086], [2.546, 10.112, 6.982], [7.544, 3.504, 0.082], [7.438, 4.223, 4.014], [9.011, 8.267, 2.46], [9.896, 7.331, 8.594], [8.439, 5.932, 0.88], [9.276, 5.377, 2.942], [7.169, 0.819, 9.827], [0.969, 3.602, 2.458], [2.985, 5.95, 6.821], [4.79, 10.742, 0.075], [9.044, 2.681, 2.03], [4.733, 8.388, 9.786], [6.558, 6.518, 9.974], [4.555, 8.284, 5.67], [2.191, 3.86, 4.86], [2.711, 1.927, 6.453], [8.251, 0.354, 7.284], [3.187, 1.944, 2.569], [9.886, 5.473, 6.691], [5.925, 10.003, 7.935], [5.692, 6.875, 7.592], [1.825, 7.121, 9.084], [4.072, 0.343, 4.791], [1.344, 2.246, 0.165], [0.33, 0.817, 1.796], [6.472, 1.774, 1.839], [5.813, 5.026, 1.729], [0.206, 5.55, 4.619], [2.347, 9.978, 9.67], [9.699, 9.24, 5.72], [4.825, 3.062, 4.393], [2.105, 9.261, 4.701], [1.852, 4.472, 10.326], [6.367, 7.406, 2.999], [0.811, 6.636, 2.388], [3.961, 7.699, 1.587], [8.506, 6.861, 5.018], [0.115, 9.727, 8.111], [10.03, 4.505, 9.498]], "Ta": [[4.63, 0.841, 1.675], [0.777, 9.64, 6.098], [8.097, 1.756, 0.284], [6.314, 8.339, 8.742], [10.632, 2.034, 3.095], [9.598, 7.419, 6.709], [7.37, 0.466, 3.223], [0.509, 3.129, 9.524], [1.688, 5.2, 3.553], [2.656, 3.302, 1.072], [3.259, 2.012, 4.63], [6.387, 3.296, 5.475], [4.879, 6.331, 2.632], [9.196, 4.884, 4.841], [10.043, 10.08, 1.813], [3.528, 9.221, 0.165], [5.906, 1.173, 8.318], [8.543, 6.652, 9.961], [4.59, 6.446, 6.047], [2.443, 5.467, 8.651]]}}, "run_times": ["melt and quench on the learned potential PET-MAD-S 1.6 (with VASP's single points, to correct its pressure), 6 runs (100 to 103 atoms): 7,349 to 7,965 s each on 4 vCPUs (AMD EPYC).", "r²SCAN+rVV10 relaxation in VASP, 6 runs (100 to 103 atoms): 754 to 2,781 s each on 16 vCPUs (AMD EPYC).", "r²SCAN response to a field in VASP, 4 runs (100 to 103 atoms): 1,223 to 2,346 s each on 16 vCPUs (AMD EPYC, Intel Xeon).", "r²SCAN+rVV10 force constants in VASP, 4 runs (100 to 103 atoms): 585 to 1,251 s each on 16 vCPUs (AMD EPYC, Intel Xeon).", "r²SCAN+rVV10 elastic constants in VASP, 6 runs (100 to 103 atoms): 920 to 1,562 s each on 16 vCPUs (AMD EPYC, Intel Xeon).", "HSE06 levels in VASP, 4 runs (100 to 103 atoms): 149 to 267 s each on 16 vCPUs (AMD EPYC, Intel Xeon).", "r²SCAN optical spectrum in VASP, 4 runs (100 to 103 atoms): 781 to 1,202 s each on 16 vCPUs (AMD EPYC)."]}